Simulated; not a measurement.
{"formula": "Zn4TeSe3", "space_group": "R3m", "property": "electronic permittivity and Born charges", "method": {"name": "HSE06 perturbation theory, with the ions held, on the structure from r²SCAN+rVV10", "program": "dft", "known_error": "In our tests of HSE06 on 19 crystals without moments, the electronic permittivity was typically 2% from the measured one, and at worst 35% too low."}, "notes": ["The structure's stability wasn't tested in HSE06.", "The values leave out spin–orbit coupling.", "The remaining notes are on the crystal's structure and ground state.", "Without spin–orbit coupling, a narrow gap in r²SCAN+rVV10 of a compound of Sb, Te, Hg or Tl can be too wide as well as too narrow.", "With spin–orbit coupling a gap in r²SCAN+rVV10 is usually too narrow, so it needn't be nearer the real one than the gap without."], "caution": "Some of these results are doubtful; see the notes after them.", "structure": {"cell": {"a": 4.069, "c": 39.845}, "sites": [["Zn", "3a", 0, 0, 0], ["Zn", "3a", 0, 0, 0.2418], ["Zn", "3a", 0, 0, 0.4942], ["Zn", "3a", 0, 0, 0.7469], ["Te", "3a", 0, 0, 0.3076], ["Se", "3a", 0, 0, 0.061], ["Se", "3a", 0, 0, 0.5556], ["Se", "3a", 0, 0, 0.8083]], "relaxed_in": "r²SCAN+rVV10", "starting_structure": "a calculated one from the Alexandria database"}, "values": {"electronic_permittivity": null, "refractive_index": null, "principal_refractive_indices": null, "birefringence": null, "reflectance_below_the_gap": null, "electronic_polarisability_Å3_per_formula_unit": null, "electronic_permittivity_tensor": null, "born_charges_e": null}, "ground_state": {"method": "r²SCAN+rVV10", "program": "dft", "energy_above_hull_meV_per_atom": 23, "magnetic_order": "none"}, "notes_on_the_results": {"notes": ["The numbers that follow are only as calculated, and are too unsure to count as results. The response to a field didn't converge with the k-points of our usual mesh, and no finer one was run.", "Electronic permittivity ε∞, with the ions held: 6.30 in the plane of a and b and 6.17 along c, with a mean of 6.26. Well below the gap and above the vibrations, the mean gives a refractive index of 2.501, and the birefringence is 0.027, with the lower index for a field along c.", "Born charges in e, as means over directions, with their range over an element's sites: Zn +1.86 to +2.13, Te −1.76, Se −2.14 to −2.11.", "Where the gap without exact exchange is narrow or closed, as it is here, HSE06's electronic permittivity can be far off."]}, "run_times": {"this_property": ["HSE06 single point (8 atoms, 49 k-points): 29 s on 16 vCPUs (AMD EPYC).", "HSE06 DFPT permittivity and Born charges with their ground state (8 atoms, 49 k-points): 10 min on 16 vCPUs (AMD EPYC).", "Together these used 2.9 vCPU-hours."]}}